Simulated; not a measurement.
{"formula": "Sm3Co11B4", "space_group": "P6/mmm", "property": "Bader charges", "method": {"name": "r²SCAN, with Bader's analysis of the density", "program": "our DFT code", "known_error": "In our tests on ten compounds of lanthanides with 4f in the core, our DFT code's charge on the lanthanide was 0.03 to 0.08 e higher than VASP's, and no other element's differed by more."}, "notes": ["Sites are numbered by element in the order of the structure's list, and are given only where an element's atoms differ by 0.05 e or more.", "A Bader charge is not an oxidation state: in a salt it's usually smaller, and in an alloy it also counts how the atoms share the space.", "Our own script averages the atoms' charges, and gives any maximum of the density on a bond between two like atoms of a non-metal or metalloid to those atoms.", "Electrons between the atoms, as in an electride, count as an atom's unless the density has a maximum there.", "The remaining notes are on the crystal's structure and ground state.", "Sm is calculated as trivalent, with its 4f electrons held in the core, so their moment and levels are left out. Its PAW file is pslibrary's, regenerated with an added f projector that was set by agreement with VASP.", "r²SCAN puts the magnetic metals Cr, Fe and Co too low in energy beside many of their compounds, so one that has been made can seem unstable, most of all where that element is among its competing phases.", "r²SCAN can give a metal moments that are too large, or that the real one lacks, and can choose the wrong order."], "caution": "The crystal's structure or ground state is in some doubt; see the notes after the results.", "values": {"mean_charges_e": {"Sm": 1.45, "Co": -0.21, "B": -0.51}, "charges_of_unlike_sites_e": {"Co1": -0.21, "Co2": -0.17, "Co3": -0.22}, "mean_basin_volumes_Å3": {"Sm": 16.1, "Co": 12.2, "B": 8.4}}, "structure": {"cell": {"a": 5.085, "c": 9.674}, "sites": [["Sm", "1a", 0, 0, 0], ["Sm", "2e", 0, 0, 0.3445], ["Co", "2c", "1/3", "2/3", 0], ["Co", "3g", 0.5, 0, 0.5], ["Co", "6i", 0.5, 0, 0.2006], ["B", "4h", "1/3", "2/3", 0.3519]], "relaxed_in": "r²SCAN", "starting_structure": "a calculated one from the Materials Project"}, "ground_state": {"method": "r²SCAN", "program": "our DFT code", "energy_above_hull_meV_per_atom": 54, "magnetic_order_without_4f_moments": "ferromagnetic", "kind_of_order_is_decided_in_this_method": false}, "notes_on_the_results": {"notes": ["The remaining notes are on the crystal's structure and ground state.", "The magnetic order is undecided, since the lowest states are too close to rank with confidence."]}, "run_times": {"this_property": ["Our DFT code, r²SCAN single point with Bader charges (18 atoms, 600 k-points, spin-polarised): 55 s on 16 vCPUs (AMD EPYC)."]}}